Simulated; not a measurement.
{"formula": "LiGdYbS3", "space_group": "C2/m", "property": "Bader charges", "method": {"name": "r²SCAN, with Bader's analysis of the density", "program": "our DFT code", "known_error": "In our tests on over 100 crystals, our DFT code's and VASP's mean charges of an element differed by 0.01 e in the median, and by about 0.3 e at most, in perchlorates, where our DFT code's match a calculation with all the electrons."}, "notes": ["Sites are numbered by element in the order of the structure's list, and are given only where an element's atoms differ by 0.05 e or more.", "A Bader charge is not an oxidation state: in a salt it's usually smaller, and in an alloy it also counts how the atoms share the space.", "Our own script averages the atoms' charges, and gives any maximum of the density on a bond between two like atoms of a non-metal or metalloid to those atoms.", "Electrons between the atoms, as in an electride, count as an atom's unless the density has a maximum there.", "The values leave out spin–orbit coupling.", "The remaining notes are on the crystal's structure and ground state.", "r²SCAN binds trivalent Yb too weakly, by about 0.6 eV for each Yb atom beyond its usual error, and divalent YbCl₂ by 0.4, in our tests against measurement.", "r²SCAN can choose the wrong magnetic order in a metal."], "caution": "The crystal's structure or ground state is in some doubt; see the notes after the results.", "structure": {"cell": {"a": 16.822, "b": 3.837, "c": 8.022, "beta": 104.11}, "sites": [["Li", "4i", -0.0032, 0, 0.6978], ["Gd", "4i", 0.3334, 0, 0.4038], ["Yb", "4i", 0.3673, 0, 0.9332], ["S", "2a", 0, 0, 0], ["S", "2d", 0, 0.5, 0.5], ["S", "4i", 0.1651, 0, 0.344], ["S", "4i", 0.177, 0, 0.8406]], "relaxed_in": "r²SCAN", "starting_structure": "a calculated one from the Open Quantum Materials Database"}, "values": {"mean_charges_e": {"Li": 0.89, "Gd": 1.86, "Yb": 1.62, "S": -1.45}, "charges_of_unlike_sites_e": {"S1": -1.51, "S2": -1.53, "S3": -1.43, "S4": -1.41}, "mean_basin_volumes_Å3": {"Li": 3.6, "Gd": 16.3, "Yb": 16.4, "S": 29.7}}, "ground_state": {"method": "r²SCAN", "program": "our DFT code", "energy_above_hull_meV_per_atom": 41, "magnetic_order": "antiferromagnetic", "kind_of_order_is_decided_in_this_method": false}, "notes_on_the_results": {"notes": ["The remaining notes are on the crystal's structure and ground state.", "The magnetic order is undecided, since the lowest states are too close to rank with confidence.", "r²SCAN puts ytterbium's filled 4f states too high, which often closes a gap. In that functional the crystal's electrons nearly fill whole bands, so the real one may well be a semiconductor.", "Spin–orbit coupling takes the ground state's density of states at the Fermi level from 0.39 to 1.88 per eV per atom. So large a change may come from a sharp peak, and is then unreliable."]}, "run_times": {"this_property": ["Our DFT code, r²SCAN single point with Bader charges (12 atoms, 405 k-points, spin-polarised): 8.4 min on 16 vCPUs (Intel Xeon)."]}}